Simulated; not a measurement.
{"formula": "FeO(OH)", "space_group": "Cmc2_1", "property": "phonon spectrum", "method": {"name": "harmonic phonons by finite displacements in r²SCAN+U+rVV10", "program": "The DFT code for the forces and phonopy 4.13 for the interpolation, with our own scripts for the force constants and sums", "known_error": "In our tests of r²SCAN on magnetic insulators, mostly with a U, the highest optical frequency at Γ, without any longitudinal shift, was typically 1% from the measured one and at worst 35% (17 crystals), and the entropy, which lacks the spins' part, up to 22% too low (4)."}, "notes": ["The force constants are from frozen waves at 12 distinct wavevectors, on a superlattice that is at least 7 Å across.", "Its magnetic state has less symmetry than its space group, as has any distortion that comes with it, which can split modes, and where it makes two kinds of one named point, the softer is listed.", "The LO–TO splitting is from Born charges and ε∞ found by perturbation theory with PBEsol+U, on the crystal as relaxed in PBEsol+U, with a U of 3.5 eV on Fe, so the longitudinal modes and the highest frequency are less sure than the rest.", "The optical frequencies at Γ are without the shift of the longitudinal modes.", "The sums over the modes are given whether or not the crystal survives to each temperature, and leave out anharmonicity, thermal expansion and the spins' part.", "An instability between the calculated wavevectors could be missed, as could a weak one to a uniform strain.", "The Debye temperature is that of a Debye spectrum with the same mean frequency, and can lie far from the usual one, which rests on the sound waves.", "The dispersion's lines are in the reciprocal axes of the conventional cell, and run from Γ up to the wave that doubles the primitive cell. A point with * is interpolated, which is least sure for the lowest branches, and can make a real mode imaginary. At ζ = 0 the longitudinal modes have their shift for that direction. On a superlattice under 10 Å across, a low mode with * can be off by half or more, as one was in our test of HfVGe. The moments make some equivalent directions unlike. Each line is only one of those, and its indices don't say which.", "Wavevectors q are in the reciprocal axes of the conventional cell. After ≡ comes the shortest equivalent one.", "The remaining notes are on the crystal's structure and ground state.", "A real form can lie above another if it is made at high pressure or temperature. DFT can also misrank two forms, as r²SCAN puts rutile above anatase, and hcp Co above bcc.", "In our tests on oxides, the gap in r²SCAN with a U missed measured ones by 0.5 eV on average, and was about as often too wide as too narrow.", "r²SCAN+U+rVV10 can choose the wrong magnetic order, or give one to a crystal that really has none."], "caution": "Some of these results are doubtful; see the notes after them.", "values": {"has_imaginary_modes": false, "highest_frequency_cm-1": 3304, "optical_frequencies_at_gamma_cm-1": [147, 211, 224, 256, 266, 327, 352, 353, 392, 393, 452, 486, 498, 543, 641, 790, 975, 1057, 1242, 2927, 3131], "highest_longitudinal_frequency_at_gamma_cm-1": 3304, "frequencies_at_zone_boundary_cm-1": {"q = (1, 0, 0) ≡ (0, 1, 0)": [38, 87, 103, 141, 173, 221, 241, 266, 348, 358, 390, 391, 420, 465, 517, 518, 568, 639, 790, 976, 1057, 1259, 2927, 3276], "q = (1, 0, 1/2) ≡ (0, 1, 1/2)": [120, 121, 121, 123, 268, 271, 310, 315, 333, 343, 352, 355, 420, 426, 512, 513, 642, 644, 1015, 1018, 1019, 1020, 3056, 3060], "q = (0, 0, 1/2)": [122, 124, 161, 163, 258, 261, 304, 310, 333, 341, 354, 356, 417, 420, 511, 513, 644, 645, 1018, 1019, 1019, 1020, 3057, 3065], "q = (1/2, 1/2, 0)": [154, 167, 168, 177, 183, 274, 296, 321, 347, 354, 438, 446, 473, 490, 494, 517, 552, 553, 783, 1023, 1145, 1216, 2926, 3094], "q = (1/2, 1/2, 1/2)": [180, 180, 216, 218, 261, 264, 340, 345, 360, 363, 376, 379, 426, 426, 499, 499, 631, 632, 1001, 1003, 1091, 1091, 3021, 3027]}, "dispersion_cm-1": {"(ζ, 0, 0)": {"ζ = 0": [0, 0, 0, 147, 211, 224, 256, 313, 327, 353, 392, 393, 452, 486, 498, 533, 543, 641, 790, 975, 1069, 1242, 2927, 3131], "ζ = 1/4*": [89, 108, 187, 197, 210, 228, 233, 320, 334, 383, 403, 434, 471, 480, 488, 515, 543, 616, 787, 999, 1113, 1228, 2926, 3109], "ζ = 1/2*": [153, 165, 170, 173, 184, 277, 295, 319, 346, 358, 435, 448, 475, 486, 496, 517, 552, 553, 783, 1023, 1145, 1216, 2926, 3094], "ζ = 3/4*": [104, 122, 163, 167, 225, 234, 242, 319, 343, 365, 406, 434, 474, 483, 491, 518, 521, 615, 786, 1000, 1111, 1232, 2927, 3131], "ζ = 1": [38, 87, 103, 141, 173, 221, 241, 266, 348, 358, 390, 391, 420, 465, 517, 518, 568, 639, 790, 976, 1057, 1259, 2927, 3276]}, "(0, ζ, 0)": {"ζ = 0": [0, 0, 0, 147, 211, 227, 256, 266, 352, 353, 392, 393, 435, 452, 491, 543, 546, 641, 790, 975, 1057, 1255, 2927, 3304], "ζ = 1/4*": [4, 29, 32, 146, 204, 231, 252, 266, 345, 361, 391, 392, 432, 455, 495, 537, 554, 641, 790, 975, 1057, 1256, 2927, 3300], "ζ = 1/2*": [17, 57, 63, 145, 192, 235, 242, 265, 342, 365, 391, 391, 426, 460, 502, 529, 561, 640, 790, 975, 1057, 1257, 2927, 3290], "ζ = 3/4*": [31, 78, 91, 142, 179, 227, 240, 266, 344, 362, 390, 391, 422, 463, 511, 524, 566, 639, 790, 975, 1057, 1259, 2927, 3280], "ζ = 1": [38, 87, 103, 141, 173, 221, 241, 266, 348, 358, 390, 391, 420, 465, 517, 518, 568, 639, 790, 976, 1057, 1259, 2927, 3276]}, "(0, 0, ζ)": {"ζ = 0": [0, 0, 0, 147, 222, 225, 258, 266, 327, 352, 353, 392, 393, 486, 496, 538, 628, 641, 800, 975, 1057, 1242, 2976, 3131], "ζ = 1/8*": [40, 44, 85, 145, 222, 240, 261, 272, 329, 351, 353, 389, 394, 459, 509, 528, 638, 644, 816, 978, 1055, 1225, 2986, 3121], "ζ = 1/4*": [80, 85, 141, 153, 224, 262, 270, 289, 332, 350, 353, 380, 401, 429, 513, 516, 647, 650, 863, 989, 1047, 1176, 3011, 3099], "ζ = 3/8*": [106, 128, 134, 179, 239, 270, 282, 313, 328, 348, 353, 366, 412, 419, 511, 514, 645, 649, 934, 1003, 1035, 1103, 3038, 3080], "ζ = 1/2": [122, 124, 161, 163, 258, 261, 304, 310, 333, 341, 354, 356, 417, 420, 511, 513, 644, 645, 1018, 1019, 1019, 1020, 3057, 3065]}}, "density_of_states": {"bin_width_cm-1": 200, "percent_of_modes": [15, 32, 21, 7, 4, 10, 1, 0, 0, 0, 0, 0, 0, 0, 3, 5, 0]}, "mean_frequency_cm-1": 688, "mean_frequency_by_element_cm-1": {"Fe": 248, "O": 441, "H": 1622}, "debye_temperature_of_the_mean_frequency_K": 1320, "widest_gap_cm-1": 1667, "branch_groups": [{"branches": 18, "range_cm-1": [0, 654], "kinetic_energy_percent": {"O": 65, "Fe": 33}}, {"branches": 4, "range_cm-1": [783, 1259], "kinetic_energy_percent": {"H": 95}}, {"branches": 2, "range_cm-1": [2926, 3304], "kinetic_energy_percent": {"H": 93}}], "zero_point_energy_meV_per_atom": 127.9, "vibrational_free_energy_meV_per_atom": {"50 K": 128, "100 K": 127, "200 K": 122, "298 K": 111, "600 K": 47, "1000 K": -85}, "vibrational_entropy_J_per_K_mol_atoms": {"50 K": 0.5, "100 K": 2.5, "200 K": 8.1, "298 K": 13.5, "600 K": 26.1, "1000 K": 36.9}, "isochoric_heat_capacity_J_per_K_mol_atoms": {"50 K": 1.3, "100 K": 5.0, "200 K": 11.5, "298 K": 15.3, "600 K": 20.1, "1000 K": 22.2}, "isochoric_specific_heat_at_298_K_J_per_g_K": 0.689, "mean_on_site_force_constant_N_per_m": {"Fe": 255, "O": 275, "H": 212}, "rms_displacement_along_one_axis_at_298_K_Å": {"Fe": 0.072, "O": 0.081, "H": 0.138}, "rms_displacement_along_one_axis_at_0_K_Å": {"Fe": 0.04, "O": 0.055, "H": 0.123}, "rms_displacement_by_axis_at_298_K_Å": {"Fe": {"a": 0.07, "b": 0.081, "c": 0.064}, "O": {"a": 0.082, "b": 0.083, "c": 0.078}, "H": {"a": 0.147, "b": 0.133, "c": 0.134}}}, "measured": ["The measured standard entropy is 16.27 J/(K·mol of atoms), at standard temperature, from the subambient heat capacity (Majzlan et al., American Mineralogist, 2003).", "A measured entropy includes any share of the spins and of the conduction electrons, and what expansion adds, which a value at a fixed volume leaves out.", "Measured on FeHO2 (Pnma): heat capacity 73.88 J/(mol K) (powder, 296 K, Debye-Einstein fit to the calorimetric data of Majzlan et al.).", "Measured on FeOOH (goethite, Pnma): heat capacity 74.32 J/(mol K).", "Measured on FeOOH (alpha, orthorhombic goethite, Pnma): highest zone-centre phonon 3082 cm⁻¹ (single crystal, 300 K, Raman).", "Measured: standard entropy 65.08 J/(mol K) (at standard temperature, from the subambient heat capacity)."], "structure": {"cell": {"a": 3.063, "b": 12.39, "c": 3.882}, "sites": [["Fe", "4a", 0, 0.1765, 0], ["O", "4a", 0, 0.2093, 0.4994], ["O", "4a", 0, 0.429, 0.5034], ["H", "4a", 0, 0.4821, 0.3098]], "relaxed_in": "r²SCAN+U+rVV10 (U = 2.5 eV on Fe)", "starting_structure": "a measured one from the Crystallography Open Database"}, "ground_state": {"method": "r²SCAN+U+rVV10", "program": "dft", "energy_above_hull_meV_per_atom": 31, "magnetic_order": "antiferromagnetic"}, "notes_on_the_results": {"notes": ["The zone's boundary is listed only where a wave doubles the cell. The softest mode there has 64% of its kinetic energy on Fe and 36% on O, and moves the atoms mostly along a.", "The displacements are rough, since they rest on long waves that slide layers, chains or molecules past one another.", "The forces are those of its calculated antiferromagnetic order at 0 K.", "The remaining notes are on the crystal's structure and ground state.", "An atom of Fe has a shortest bond of 1.98 Å, against 1.81 in the starting structure. So it may have ended in a higher spin state than the real crystal's, and then the structure, moments and gap aren't the real one's.", "The crystal lies 31 meV per atom above another structure of this formula, a measured one (COD 2211652) in space group Pnma."]}, "run_times": {"this_property": ["r²SCAN+U+rVV10 single point, 239 runs (spin-polarised): from 9 s (16 atoms, 192 k-points) to 2.9 min (96 atoms, 32 k-points) on 16 vCPUs, summing to 3.9 h.", "PBEsol+U single point (16 atoms, 81 k-points, spin-polarised): 7 s on 4 vCPUs (AMD EPYC).", "PBEsol+U relaxation, 2 runs (16 atoms, spin-polarised): 11 s (270 k-points, 2 steps) and 36 s (81 k-points, 8 steps) on 16 vCPUs.", "PBEsol+U single point with band energies, 2 runs (16 atoms, 270 k-points, spin-polarised): 14 s (bands at 10 k-points) and 25 s (bands at 141 k-points) on 16 vCPUs (Intel Xeon).", "PBEsol+U DFPT permittivity and Born charges with their ground state (16 atoms, 108 k-points, further k-points of its own for the field's response, spin-polarised): 24 s on 16 vCPUs (Intel Xeon).", "phonopy, phonon spectrum and thermal properties from given force constants (8 atoms): 5 s on 4 vCPUs (Intel Xeon).", "phonopy, phonon density of states from given force constants (8 atoms): 3 s on 4 vCPUs (Intel Xeon).", "phonopy, phonon dispersion from given force constants (8 atoms): 2 s on 4 vCPUs (Intel Xeon).", "Together these used 63 vCPU-hours."]}}